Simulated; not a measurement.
{"formula": "Rb2BeGeO4", "space_group": "Fddd", "property": "band gap", "method": {"name": "HSE06, without phonons or spin–orbit coupling, but for the values that name the coupling", "program": "dft", "known_error": "In our tests on crystals other than halides to which it gave 4 to 6 eV, HSE06 missed 14 measured band gaps by 0.4 eV on average, nearly always too narrow, and 28 edges of absorption by as much, either way."}, "structure": {"origin_choice": 2, "cell": {"a": 4.634, "b": 11.635, "c": 20.122}, "sites": [["Rb", "16g", 0.125, 0.125, 0.2977], ["Be", "8a", 0.125, 0.125, 0.125], ["Ge", "8b", 0.125, 0.125, 0.625], ["O", "32h", 0.1094, 0.2961, 0.4182]], "relaxed_in": "r²SCAN", "starting_structure": "a calculated one from the Alexandria database"}, "values": {"band_gap_eV": 5.41, "gap_type": "direct", "valence_top_at": "Γ", "conduction_bottom_at": "Γ", "least_direct_gap_eV": 5.41, "band_gap_with_spin_orbit_eV": 5.41}, "ground_state": {"method": "r²SCAN", "program": "dft", "energy_above_hull_meV_per_atom": 74, "band_gap_eV": 4.37, "magnetic_order": "none"}, "notes_on_the_results": {"notes": ["Spin–orbit coupling doesn't change the gap in r²SCAN on this structure, and so is taken not to change HSE06's."]}, "run_times": {"this_property": ["HSE06 single point with band energies (16 atoms, 24 k-points, bands at 1 k-point): 17 s on 16 vCPUs (Intel Xeon).", "r²SCAN+SOC single point with band energies (16 atoms, 48 k-points, with a search for the band edges over many further k-points): 21 s on 16 vCPUs (Intel Xeon).", "Together these used 10 vCPU-minutes.", "Of these, the runs added for a study of the band edges with spin–orbit coupling (methods run: r²SCAN+SOC) used 5.6 vCPU-minutes.", "A calculation may also rest on runs that weren't added for it."]}}